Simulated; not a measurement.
{"formula": "Ba12Ga7O", "space_group": "R-3", "property": "orbital make-up of the electronic states", "method": {"name": "r²SCAN, with Löwdin's projections of the states", "program": "our DFT code", "known_error": "In our tests on 61 crystals, our DFT code and VASP agreed within 0.05 eV on a centre and 1 point on a share nine times in ten, but another choice of orbitals often changes a share by 10 to 60% of itself, and typically moves a centre by 0.1 eV, or by 0.3 for an early metal's d and 0.7 for a metal's p."}, "notes": ["Our DFT code projects the states on free atoms' orbitals, made orthogonal by Löwdin's method, and our own script averages over energy, so counts and shares are approximate.", "A shell's centre is the mean energy of the middle 80% of its filled states, over all its element's atoms, and its marks are the means around their 10% and 90% points. Its count includes its share of the bonds, so a formally empty shell has one too.", "What a shell has below the lowest energy that is counted, as in the 2s bands of N, O and F, is left out, so its count can be short.", "Energies are from the Fermi level, and states are counted down to −12 eV, or −17 for Ba 5p and Ga 4s. A shell may have gaps between its marks, so its centre is a mean and needn't be a level. Weight in a distant band can pull a mark far out, and the centre too.", "Densities of states are of both spins, and are converged to about 5%, except beside narrow peaks and in dips. Those at the Fermi level are averaged over about 0.1 eV, so beside a steep edge they take in its tail.", "The rest of the states lies in shells that aren't named, such as most elements' outer s, or in no orbital, as between the atoms. Most metals' empty p shells aren't projected on, so their neighbours' counts and shares take in part of that weight.", "The empty d shell of Ba is projected on for the shares, and not for the counts.", "The d shell of Ba is wide enough to take in part of the neighbours' states, so its weight at the Fermi level can be too high.", "These states are calculated without spin–orbit coupling, which would split Ba 5p.", "The remaining notes are on the crystal's structure and ground state.", "r²SCAN can give a metal moments that are too large, or that the real one lacks, and can choose the wrong order."], "caution": "The crystal's structure or ground state is in some doubt; see the notes after the results.", "structure": {"cell": {"a": 16.418, "c": 10.04}, "sites": [["Ba", "18f", 0.0224, 0.8753, 0.6631], ["Ba", "18f", 0.0292, 0.7695, 0.0634], ["Ga", "3a", 0, 0, 0], ["Ga", "18f", 0.0242, 0.5623, 0.0832], ["O", "3b", 0, 0, 0.5]], "relaxed_in": "r²SCAN", "starting_structure": "a calculated one from the Alexandria database"}, "values": {"filled_shells": {"Ba 5p": {"electrons_per_atom": 5.9, "centre_eV": -14.23, "lower_mark_eV": -14.6, "upper_mark_eV": -14.0}, "Ga 4s": {"electrons_per_atom": 1.5, "centre_eV": -5.49, "lower_mark_eV": -6.9, "upper_mark_eV": -3.5}, "Ga 4p": {"electrons_per_atom": 2.9, "centre_eV": -0.87, "lower_mark_eV": -3.0, "upper_mark_eV": -0.2}, "O 2p": {"electrons_per_atom": 5.3, "centre_eV": -3.73, "lower_mark_eV": -3.8, "upper_mark_eV": -3.7}}, "states_at_the_fermi_level_per_eV_per_atom": 0.35, "mean_states_per_eV_per_atom_in_ranges_from_the_fermi_level": {"−1.5 to 0 eV": 0.81, "−0.3 to 0 eV": 0.98, "0 to 0.3 eV": 0.56, "0 to 1.5 eV": 0.87}, "shares_at_the_fermi_level_percent": {"Ga 4p": 49, "Ba 5d": 41, "Ga 4s": 1, "the rest": 8}, "states_at_the_fermi_level_per_eV_per_atom_of_its_element": {"Ba 5d": 0.24, "Ga 4s": 0.011, "Ga 4p": 0.5, "O 2p": 0.011}}, "ground_state": {"method": "r²SCAN", "program": "our DFT code", "energy_above_hull_meV_per_atom": 76, "magnetic_order": "ferromagnetic", "kind_of_order_is_decided_in_this_method": false}, "notes_on_the_results": {"notes": ["Within 1.5 eV of the Fermi level the density of states, per eV and atom and averaged over about 0.1 eV, is highest (1.25) at +1.35 eV. Within 1.5 eV of the Fermi level it is lowest (0.35) at +0.05 eV.", "The remaining notes are on the crystal's structure and ground state.", "In its magnetic order, a distortion strains the crystal by up to 0.4% and shifts atoms by up to 0.08 Å, which is averaged out in the structure that is given."]}, "run_times": {"this_property": ["Our DFT code, r²SCAN single point with density of states, with its SCF unconverged, 2 runs (40 atoms, 48 k-points, 196-point k-mesh for the density of states, spin-polarised): 29 to 30 min each on 16 vCPUs (AMD EPYC).", "Our DFT code, r²SCAN single point with density of states, 2 runs (40 atoms, 48 k-points, 196-point k-mesh for the density of states, spin-polarised): 40 to 54 min each on 32 vCPUs (Intel Xeon).", "Together these used 66 vCPU-hours.", "Of these, the runs added for the analysis of the shells (methods run: r²SCAN) used 29 vCPU-hours.", "Of these, the runs added for the analysis of the Fermi level (methods run: r²SCAN) used 37 vCPU-hours.", "A calculation may also rest on runs that weren't added for it."]}}